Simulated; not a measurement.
{"formula": "CaPaAsO2", "space_group": "I4mm", "property": "band gap", "method": {"name": "HSE06, without phonons or spin–orbit coupling, but for the values that name the coupling", "program": "dft", "known_error": "In our three tests on gaps that end in an empty f level, HSE06 without spin–orbit coupling lay 0 to 1.1 eV above the measured optical gap."}, "notes": ["The change that spin–orbit coupling makes to the gap is from HSE06 made self-consistent with it.", "Coordinates of k are in the reciprocal axes of the conventional cell.", "The remaining notes are on the crystal's structure and ground state.", "Few compounds of Pa have been made, so a missing competing phase is likelier than usual.", "The ground state's two gaps alone don't show whether spin–orbit coupling has inverted the bands."], "values": {"band_gap_eV": 0.74, "gap_type": "indirect", "valence_top_at": "Γ", "conduction_bottom_at": "zone-boundary point k = (0, 0, 1)", "least_direct_gap_eV": 0.87, "least_direct_gap_at": "zone-boundary point k = (0, 0, 1)", "band_gap_with_spin_orbit_eV": 0.51, "least_direct_gap_with_spin_orbit_eV": 0.63}, "structure": {"cell": {"a": 3.8, "c": 12.187}, "sites": [["Ca", "2a", 0, 0, 0], ["Pa", "2a", 0, 0, 0.2984], ["As", "2a", 0, 0, 0.6604], ["O", "4b", 0, 0.5, 0.3882]], "relaxed_in": "r²SCAN", "starting_structure": "a calculated one from the Alexandria database"}, "ground_state": {"method": "r²SCAN", "program": "dft", "energy_above_hull_meV_per_atom": 35, "band_gap_eV": 0.43, "band_gap_with_spin_orbit_eV": 0.25, "magnetic_order": "none"}, "run_times": {"this_property": ["HSE06 single point with band energies (5 atoms, 147 k-points, bands at 4 k-points): 25 s on 16 vCPUs (Intel Xeon).", "HSE06 single point (5 atoms, 147 k-points): 14 s on 16 vCPUs (Intel Xeon).", "HSE06+SOC single point with band energies, 6 runs (5 atoms, 147 k-points): from 3.2 min (bands at 3 k-points) to 10 min (bands at 14 k-points) on 16 vCPUs (Intel Xeon), summing to 46 min.", "Together these used 12 vCPU-hours."]}}